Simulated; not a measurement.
{"formula": "MoO3", "space_group": "P6/mmm", "property": "electronic permittivity and Born charges", "method": {"name": "HSE06 perturbation theory, with the ions held, on the structure from r²SCAN", "program": "dft", "known_error": "In our tests of HSE06 on 19 crystals without moments, the electronic permittivity was typically 2% from the measured one, and at worst 35% too low."}, "notes": ["The indices and the reflectance, at normal incidence, hold well below the gap and above the vibrations, and the polarisability is by Clausius and Mossotti's relation. A single permittivity is a mean over directions, and the single index and the reflectance follow from the mean electronic permittivity. The principal indices are listed lowest first, and the birefringence is their spread.", "Tensors have x along a and y in the plane of a and b, and a Born tensor is that of the atom at its site's listed position, with a row for each direction of the field. An element's sites are numbered in the structure's order."], "caution": "Some of these results are doubtful; see the notes after them.", "structure": {"cell": {"a": 7.375, "c": 3.79}, "sites": [["Mo", "3f", 0.5, 0, 0], ["O", "3g", 0.5, 0, 0.5], ["O", "6l", 0.2149, 0.4298, 0]], "relaxed_in": "r²SCAN", "starting_structure": "a calculated one from the Alexandria database"}, "values": {"electronic_permittivity": 8.07, "refractive_index": 2.84, "principal_refractive_indices": [2.778, 2.778, 2.962], "birefringence": 0.183, "reflectance_below_the_gap": 0.23, "electronic_polarisability_Å3_per_formula_unit": 9.97, "electronic_permittivity_tensor": [[7.72, 0, 0], [0, 7.72, 0], [0, 0, 8.77]], "born_charges_e": [{"site": "Mo", "mean": 13.71, "tensor": [[9.41, 0, 0], [0, 16.83, 0], [0, 0, 14.91]]}, {"site": "O1", "mean": -4.87, "tensor": [[-1.29, 0, 0], [0, -2.16, 0], [0, 0, -11.15]]}, {"site": "O2", "mean": -4.42, "tensor": [[-9.99, 0, 0], [0, -1.41, 0], [0, 0, -1.88]]}]}, "measured": ["Measured on MoO3 (Pnma): electronic permittivity 5.31.", "Measured on MoO3 (Pnma): electronic permittivity 5.7.", "Measured on MoO3 (Pnma): refractive index 2.3."], "ground_state": {"method": "r²SCAN", "program": "dft", "energy_above_hull_meV_per_atom": 111, "magnetic_order": "none"}, "notes_on_the_results": {"notes": ["Where the gap without exact exchange is narrow or closed, as it is here, HSE06's electronic permittivity can be far off.", "The structure's stability wasn't tested in HSE06. In r²SCAN a vibration at Γ is imaginary, at 472i cm⁻¹.", "The remaining notes are on the crystal's structure and ground state.", "The crystal lies 111 meV per atom above another structure of this formula, one from the Materials Project in space group P2_1/c.", "Another structure of this formula, a measured one (COD 9014987) in space group Pnma, lies 83 meV per atom below the crystal.", "In r²SCAN, a gap as narrow as this crystal's is often half the real one, or less."]}, "run_times": {"this_property": ["HSE06 single point (12 atoms, 54 k-points): 11 s on 16 vCPUs (AMD EPYC).", "HSE06 DFPT permittivity and Born charges with their ground state (12 atoms, 54 k-points, 768-point k-mesh for the field's response in a reduced basis, 1,600-point k-mesh for the sum of the electric susceptibility, 16-point k-mesh for the exact exchange in that response): 14 min on 16 vCPUs (Intel Xeon).", "Together these used 3.9 vCPU-hours."]}}